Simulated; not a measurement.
{"formula": "Hg2P3Br", "space_group": "Pbcn", "property": "Bader charges", "method": {"name": "r²SCAN, with Bader's analysis of the density", "program": "our DFT code", "known_error": "In our tests on over 100 crystals, our DFT code's and VASP's mean charges of an element differed by 0.01 e in the median, and by about 0.3 e at most, in perchlorates, where our DFT code's match a calculation with all the electrons."}, "notes": ["Sites are numbered by element in the order of the structure's list, and are given only where an element's atoms differ by 0.05 e or more.", "A Bader charge is not an oxidation state: in a salt it's usually smaller, and in an alloy it also counts how the atoms share the space.", "Our own script averages the atoms' charges, and gives any maximum of the density on a bond between two like atoms of a non-metal or metalloid to those atoms.", "The values leave out spin–orbit coupling.", "The remaining notes are on the crystal's structure and ground state.", "The gap in r²SCAN is typically 20 to 30% too narrow, by our tests."], "caution": "The crystal's structure or ground state is in some doubt; see the notes after the results.", "structure": {"cell": {"a": 8.087, "b": 9.019, "c": 7.887}, "sites": [["Hg", "8d", 0.2158, 0.1724, 0.1065], ["P", "4c", 0, 0.3203, 0.25], ["P", "8d", 0.1128, 0.4833, 0.4232], ["Br", "4c", 0, 0.8862, 0.25]], "relaxed_in": "r²SCAN", "starting_structure": "a calculated one from the Materials Project"}, "values": {"mean_charges_e": {"Hg": 0.37, "P": -0.05, "Br": -0.6}, "charges_of_unlike_sites_e": {"P1": -0.08, "P2": -0.03}, "mean_basin_volumes_Å3": {"Hg": 25.2, "P": 20.1, "Br": 33.1}}, "ground_state": {"method": "r²SCAN", "program": "our DFT code", "energy_above_hull_meV_per_atom": 0, "magnetic_order": "none"}, "notes_on_the_results": {"notes": ["The remaining notes are on the crystal's structure and ground state.", "Learned potentials relaxed some other structures of this formula and put them higher, and DFT didn't calculate them, so one may still be lower."]}, "run_times": {"this_property": ["Our DFT code, r²SCAN single point with Bader charges (24 atoms, 72 k-points): 15 s on 16 vCPUs (AMD EPYC)."]}}